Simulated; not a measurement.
{"formula": "MgWTe3O12", "space_group": "P2", "property": "refractive index and optical absorption", "method": {"name": "r²SCAN by independent particles, moved to HSE06's gap, without excitons, local fields, phonons or spin–orbit coupling", "program": "dft", "known_error": "In our tests on 54 crystals with direct gaps over 1.2 eV, it missed the refractive index measured below the gap by 3% on average, while Abbe numbers were about a quarter too high, and absorption near the edge was often only half the measured."}, "notes": ["If p, d or f levels of W and Te form a band edge, spin–orbit coupling mixes them, which can brighten a weak or forbidden transition, though not one that parity forbids.", "The onsets share the error of HSE06's gap. In our tests on 25 oxides of early transition metals to which it gave 2 to 4 eV, HSE06 missed the measured gap, mostly an edge of absorption, by 0.4 eV on average, and was usually too wide.", "Coordinates of k are in the reciprocal axes of the conventional cell.", "The remaining notes are on the crystal's structure and ground state.", "The gap in r²SCAN is typically 20 to 30% too narrow, by our tests."], "caution": "Some of these results are doubtful; see the notes after them.", "structure": {"cell": {"a": 5.155, "b": 8.634, "c": 5.193, "beta": 92.36}, "sites": [["Mg", "1a", 0, -0.0049, 0], ["W", "1c", 0.5, 0.6981, 0], ["Te", "1a", 0, 0.3967, 0], ["Te", "1b", 0, 0.2139, 0.5], ["Te", "1d", 0.5, 0.8968, 0.5], ["O", "2e", 0.1889, 0.3797, 0.6889], ["O", "2e", 0.1889, 0.0603, 0.6823], ["O", "2e", 0.2059, 0.2313, 0.1878], ["O", "2e", 0.2538, 0.5462, 0.1042], ["O", "2e", 0.2803, 0.8558, 0.1512], ["O", "2e", 0.3141, 0.731, 0.6826]], "relaxed_in": "r²SCAN", "starting_structure": "a calculated one from the Materials Project"}, "values": {"refractive_index_at_long_wavelengths": 2.11, "electronic_permittivity": 4.46, "refractive_index_at_589_nm": 2.23, "refractive_index_at_589_nm_by_polarisation": {"nearly perpendicular to the bc plane": 2.1, "along b": 2.22, "at 4° from c": 2.37}, "birefringence_at_long_wavelengths": 0.2, "birefringence_at_589_nm": 0.275, "abbe_number": null, "onset_of_direct_absorption_at_1_per_μm_eV": 2.8, "onset_above_band_gap_eV": 0.37, "onset_of_direct_absorption_at_10_per_μm_eV": 3.3, "direct_absorption_at_589_nm_per_μm": 0, "efficiency_of_an_ideal_solar_cell_0.5_μm_thick_by_direct_absorption_percent": 5.9}, "ground_state": {"method": "r²SCAN", "program": "dft", "energy_above_hull_meV_per_atom": 123, "magnetic_order": "none"}, "notes_on_the_results": {"notes": ["Every transition is moved up by 0.77 eV, which makes the least direct gap 2.80 eV, as in HSE06. The band gap in HSE06 is 2.44 eV, and without phonons nothing is absorbed between the two.", "The transition across r²SCAN's least direct gap, at a point near k = (0.06, 0, −0.11), is weak: its Kane energy 2|p|²/m is 0.07 eV, as a mean over polarisations. No transition at that point up to 3.0 eV higher has a mean Kane energy of 1 eV.", "The polarisations' onsets lie close together: their spread, from where one reaches 1 per μm to where all do, is 0.05 eV.", "Up to 10 eV, the mean ε₂, smoothed by 0.1 eV, has peaks of 3.1 at 3.7 eV, 5.7 at 5.5 eV and 3.8 at 8.7 eV.", "The mean index rises by 0.1376 from 656 to 486 nm, for an Abbe number of 9.0, which doesn't count, since with phonons the crystal would absorb some of that light across its indirect gap.", "Sunlight (AM1.5G) offers 7.0 mA/cm² above the band gap of 2.44 eV, of which a film 500 nm thick on a mirror, with no reflection at its front, absorbs 3.1 by direct transitions. With only the radiative loss of a perfect absorber with that gap, a film's efficiency would be 5.9%. With so indirect a gap a real film also absorbs with a phonon's help, as silicon does, and could be far more efficient.", "The remaining notes are on the crystal's structure and ground state.", "Another structure of this formula, one from the Materials Project in space group P2 too but with its atoms arranged differently, lies 11 meV per atom below the crystal."]}, "run_times": {"this_property": ["HSE06 single point with band energies (17 atoms, 48 k-points, bands at 7 k-points): 36 s on 16 vCPUs (AMD EPYC).", "r²SCAN single point with independent-particle optics (17 atoms, 72 k-points, 128 bands, k·p interpolation between the k-points): 76 s on 4 vCPUs (AMD EPYC).", "r²SCAN single point with independent-particle optics (17 atoms, 72 k-points, 1 k-point for the optics, 30 empty bands): 66 s on 4 vCPUs (AMD EPYC).", "Together these used 19 vCPU-minutes."]}}